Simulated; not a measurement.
{"formula": "MnNi4Al", "space_group": "C2/m", "property": "electric field gradients and quadrupole couplings", "method": {"name": "r²SCAN", "program": "our DFT code", "known_error": "In our tests on 74 crystals, none a known magnet or with a U, 83 quadrupole couplings lay typically 10% from the measured ones, but small ones can be far off, and in four salts with nearly degenerate d orbitals Fe's Mössbauer splittings were mostly 1.6 to 3 times too large."}, "notes": ["The gradients are for atoms at rest. Vzz is the tensor's principal value of largest size. A coupling is the size of eQVzz/h, for the isotope's tabulated quadrupole moment Q (Stone, IAEA, INDC(NDS)-0833, 2021). A site's number counts its element's sites in the structure's order.", "The gradients are those of the magnetic state, whose order, uneven filling of the orbitals or slight distortion can give a site a gradient or an asymmetry that the structure's symmetry forbids. Where it makes a site's atoms differ, the largest is given. An NQR line leaves out the hyperfine field of that order, which would split it.", "The remaining notes are on the crystal's structure and ground state.", "r²SCAN can give a metal moments that are too large, or that the real one lacks, and can choose the wrong order."], "caution": "Some of these results are doubtful; see the notes after them.", "values": {"sites": {"Mn": {"Vzz_1e21_V_per_m2": -1.55, "asymmetry": 0.48, "isotope": "55Mn", "quadrupole_coupling_size_MHz": 12.4, "highest_NQR_line_MHz": 3.56}, "Ni1": {"Vzz_1e21_V_per_m2": 1.31, "asymmetry": 0.27, "isotope": "61Ni", "quadrupole_coupling_size_MHz": 5.14, "highest_NQR_line_MHz": 2.6}, "Ni2": {"Vzz_1e21_V_per_m2": 2.1, "asymmetry": 0.4, "isotope": "61Ni", "quadrupole_coupling_size_MHz": 8.22, "highest_NQR_line_MHz": 4.22}, "Al": {"Vzz_1e21_V_per_m2": -0.32, "asymmetry": 0.12, "Vzz_axis": "at 44° to its shortest bond (to Ni)", "isotope": "27Al", "quadrupole_coupling_size_MHz": 1.15, "highest_NQR_line_MHz": 0.345}}}, "structure": {"cell": {"a": 8.085, "b": 3.413, "c": 5.189, "beta": 108.38}, "sites": [["Mn", "2a", 0, 0, 0], ["Ni", "4i", 0.3321, 0, 0.1661], ["Ni", "4i", 0.3345, 0, 0.6648], ["Al", "2c", 0, 0, 0.5]], "relaxed_in": "r²SCAN", "starting_structure": "a calculated one from the Alexandria database"}, "ground_state": {"method": "r²SCAN", "program": "our DFT code", "energy_above_hull_meV_per_atom": 88, "magnetic_order": "antiferromagnetic"}, "notes_on_the_results": {"notes": ["By Löwdin's projections, Al's p orbital along the axis of Vzz holds 0.94 electrons, and the two across it 0.89 each on average. These counts move charge from anions to cations, so they compare only between sites with like neighbours, and to about 0.03 electron. In our tests an imbalance of under 0.2 electron followed the gradient poorly.", "The gradient at Ni1 and Ni2 is less sure than the known error says. In our repeats of gradients over 0.3 × 10²¹ V/m² that passed our other checks, our DFT code's and VASP's sizes differed by over a quarter at 17 of 48 sites of Ni and 12 of 44 of Ir, against 4% of all others.", "At Mn, Ni1 and Ni2, a coarser mesh of k-points may change the gradient by up to a quarter, or by 0.04 × 10²¹ V/m² where it is small."]}, "run_times": {"this_property": ["Our DFT code, r²SCAN single point with electric field gradients, 2 runs (12 atoms, spin-polarised): 69 s (600 k-points) and 2.4 min (1,400 k-points) on 16 vCPUs (Intel Xeon).", "Our DFT code, r²SCAN single point (12 atoms, 600 k-points, spin-polarised): 92 s on 16 vCPUs (AMD EPYC).", "Together these used 81 vCPU-minutes."]}}